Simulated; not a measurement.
{"formula": "Nb2CoB2", "space_group": "Cmmm", "property": "magnetic ground state among collinear orders", "method": {"name": "r²SCAN", "program": "dft", "known_error": "On metals of V to Ni other than oxides and halides in our tests, it told rightly whether a magnet has a net moment or is an antiferromagnet in 82 of 96, made strong magnets' net moments 14% too large on average, and gave moments to 13 of 22 that have no magnetic order. Its competing phases and elements may have used any of our builds. Put on one zero, their energies agreed within 0.13 meV per atom in nine of ten, but about one magnetic run in fifty ended in another state."}, "notes": ["The moments are spins alone, and a site's is that within a sphere whose radius is about 0.4 of its atom's shortest bond.", "r²SCAN puts the magnetic metals Cr, Fe and Co too low in energy beside many of their compounds, so one that has been made can seem unstable, most of all where that element is among its competing phases.", "Plain r²SCAN's moments in the antiferromagnetic metals that we tested were about right where the measured ones are large, but 1 to 2 μB too high where those are about 2 μB or less. Plain r²SCAN also gives moments, small or large, to many metals that have no magnetic order."], "caution": "Some of these results are doubtful; see the notes after them.", "structure": {"cell": {"a": 3.066, "b": 11.369, "c": 3.273}, "sites": [["Nb", "4i", 0, 0.1356, 0], ["Co", "2c", 0.5, 0, 0.5], ["B", "4j", 0, 0.2912, 0.5]], "relaxed_in": "r²SCAN", "starting_structure": "a calculated one from the Open Quantum Materials Database"}, "values": {"magnetic_order": "antiferromagnetic", "kind_of_order_is_decided_in_this_method": false, "net_moment_μB_per_formula_unit": 0.0, "site_moments_μB": {"Nb": [0.11, -0.11, 0.0], "Co": [1.74, -1.74]}, "list_of_orders": [{"order": "the ground state's order (spins opposed in half of the Co–Co pairs at 3.07 Å, none at 3.27 Å and 1/4 at 5.89 Å)", "energy_meV_per_magnetic_atom": -1.9}, {"order": "parallel spins", "energy_meV_per_magnetic_atom": 0}, {"order": "spins opposed in none of the Co–Co pairs at 3.07 Å, none at 3.27 Å and all at 5.89 Å", "energy_meV_per_magnetic_atom": 8.5}, {"order": "spins opposed in half of the Co–Co pairs at 3.07 Å, all at 3.27 Å and 1/4 at 5.89 Å", "energy_meV_per_magnetic_atom": 19.1}, {"order": "spins opposed in all of the Co–Co pairs at 3.07 Å, all at 3.27 Å and half at 5.89 Å", "energy_meV_per_magnetic_atom": 36}]}, "ground_state": {"method": "r²SCAN", "program": "dft", "energy_above_hull_meV_per_atom": 18}, "notes_on_the_results": {"notes": ["By their coarse meshes of k-points, the list's energies can be several meV off.", "The magnetic order is undecided, since the lowest states are too close to rank with confidence. One of them has a net moment of 2.0 μB per formula unit, and the values are for another. Spins are opposed in half of the Co–Co pairs at 3.07 Å and in none at 3.27 Å. The spins form (110) layers 3.0 Å apart, two up and two down.", "This is the lowest state found from nine collinear starts. The list's distances and energies, per Co, are from rougher runs with fewer k-points, on the structure relaxed from parallel spins. With the two compared states relaxed and with the full k-points, this state lies 2.9 meV per Co below parallel spins. The list leaves out further states, from +35 up.", "By our own fit to the orders' energies, the couplings compete. So a non-collinear order, which this search leaves out, is likely to be lower."]}}